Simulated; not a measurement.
{"formula": "Rb3NpPu2Se6", "space_group": "C2/m", "property": "magnetic ground state among collinear orders", "method": {"name": "r²SCAN+rVV10", "program": "dft", "known_error": "On compounds of Ce, Yb and the actinides in our tests, it told rightly whether a magnet has a net moment or is an antiferromagnet in 29 of 41, and gave moments to 30 of 43 that have no magnetic order."}, "notes": ["The moments are spins alone, and a site's is that within a sphere whose radius is about 0.4 of its atom's shortest bond.", "A label such as Se1 counts that element's sites, in the structure's order.", "A partly filled 5f shell has several states in r²SCAN, and a calculation can end in one that is up to 0.1 eV per atom above the lowest, with another gap and another ranking of the magnetic orders.", "The moments on neptunium and plutonium are the spins alone, without the orbital moment, which opposes the spin and is usually as large or larger. The real moments on neptunium and plutonium, and their order, may be quite different, or they may vanish. With five 5f electrons plutonium's real moment is about 1 μB at most, and with six it is zero, so a larger spin here doesn't mean a larger real moment.", "r²SCAN puts the filled 5f levels of neptunium and plutonium too high and the empty ones too low, so the real gap may be much wider than r²SCAN's."], "caution": "Some of these results are doubtful; see the notes after them.", "structure": {"cell": {"a": 7.465, "b": 13.029, "c": 8.247, "beta": 107.68}, "sites": [["Rb", "2a", 0, 0, 0], ["Rb", "4g", 0, 0.3331, 0], ["Np", "2d", 0, 0.5, 0.5], ["Pu", "4h", 0, 0.1666, 0.5], ["Se", "4i", 0.2319, 0, 0.7001], ["Se", "8j", 0.2337, 0.3336, 0.6999]], "relaxed_in": "r²SCAN+rVV10", "starting_structure": "a calculated one from the Alexandria database"}, "values": {"magnetic_order": "ferromagnetic", "kind_of_order_is_decided_in_this_method": false, "net_moment_μB_per_formula_unit": 14.0, "magnetisation_T": 0.43, "site_moments_μB": {"Np": 3.73, "Pu": 4.86, "Se1": -0.06, "Se2": -0.06}, "list_of_orders": [{"order": "spins opposed in none of the Pu–Pu pairs at 4.31 Å, all of the Np–Pu pairs at 4.31 Å and all of the Np–Np pairs at 8.25 Å", "energy_meV_per_magnetic_atom": -37}, {"order": "Np opposed to Pu (spins opposed in none of the Pu–Pu pairs at 4.31 Å, all of the Np–Pu pairs at 4.31 Å and none of the Np–Np pairs at 8.25 Å)", "energy_meV_per_magnetic_atom": 0}, {"order": "spins opposed in all of the Pu–Pu pairs at 4.31 Å, half of the Np–Pu pairs at 4.31 Å and none of the Np–Np pairs at 8.25 Å", "energy_meV_per_magnetic_atom": 4.0}, {"order": "Np opposed to Pu (spins opposed in none of the Pu–Pu pairs at 4.31 Å, all of the Np–Pu pairs at 4.31 Å and none of the Np–Np pairs at 8.25 Å) with another filling of the orbitals", "energy_meV_per_magnetic_atom": 85}]}, "ground_state": {"method": "r²SCAN+rVV10", "program": "dft", "energy_above_hull_meV_per_atom": 0}, "notes_on_the_results": {"notes": ["By their coarse meshes of k-points, the list's energies can be several meV off.", "The magnetic order is undecided, since the states that were compared may fill their orbitals differently. The values are for the one that ends lowest.", "This is the lowest state found from 13 collinear starts. The list's distances and energies, per Np or Pu atom, are from rougher runs with fewer k-points, on the structure relaxed from parallel spins. With the two compared states relaxed and with the full k-points, the best other state (spins opposed in none of the Pu–Pu pairs at 4.31 Å, half of Np–Pu at 4.31 Å and none of Np–Np at 8.25 Å) lies 9.8 meV per Np or Pu atom higher. The list leaves out further states, from +4.3 up.", "The rougher runs and the final ones disagree by far more than their k-points explain, so they probably reached different fillings of the orbitals. So the differences from parallel spins in the list aren't couplings of the spins, and the order is in doubt.", "Its bands and formation energy have no values with spin–orbit coupling, since the further runs for that didn't find the crystal's gap again, even without the coupling.", "The sizes of their spin moments in μB with the coupling, and in brackets without it, are: Np 3.59 (3.72), Pu 4.67 (4.86), net 13.58 (14.00) per formula unit."]}}